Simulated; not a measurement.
{"formula": "NpHICl", "space_group": "R3m", "property": "Mössbauer parameters", "of": {"nucleus": "237Np"}, "method": {"name": "r²SCAN+rVV10", "program": "dft", "known_error": "In our tests its isomer shifts missed 6 measured ones by 6 mm/s on average, of a range of 92."}, "notes": ["The parameters are for atoms at rest. They are calculated with harder PAW data than usual. Velocities are for the γ ray of 59.54 keV. The coupling is eQVzz, for the ground level's tabulated quadrupole moment Q of +3886 mb (Stone, IAEA, INDC(NDS)-0833, 2021).", "The isomer shift is against NpAl₂, from the density at the nucleus by a straight line that is fitted to the measured shifts of 6 sites. So few sites, of which only one is in a metal, make the known error itself unsure. The one of Np(VI) was missed by 16 mm/s when it was left out of the fit. We haven't compared this nucleus's calculated couplings with measured ones.", "Spin–orbit coupling is left out, which can move the gradients at and beside Np and I. In our tests it moved some heavy elements' by next to nothing, and Bi's in Bi₂Se₃ by over half.", "The gradients are those of the magnetic state, whose order, uneven filling of the orbitals or slight distortion can give a site a gradient or an asymmetry that the structure's symmetry forbids.", "The remaining notes are on the crystal's structure and ground state.", "A partly filled 5f shell has several states in r²SCAN, and a calculation can end in one that is up to 0.1 eV per atom above the lowest, with another gap and another ranking of the magnetic orders.", "The ground state's moments on neptunium are the spins alone, without the orbital moments that spin–orbit coupling brings. The real moments on neptunium, and their order, may be quite different, or they may vanish.", "r²SCAN puts the filled 5f levels of neptunium too high and the empty ones too low, so the real gap may be much wider than r²SCAN's, as it was by 1.5 to 2 eV in our tests of three dioxides.", "With spin–orbit coupling a gap in r²SCAN+rVV10 is usually too narrow, so it needn't be nearer the real one than the gap without.", "r²SCAN+rVV10 can choose the wrong magnetic order, or give one to a crystal that really has none."], "structure": {"cell": {"a": 4.004, "c": 21.303}, "sites": [["Np", "3a", 0, 0, 0], ["H", "3a", 0, 0, 0.337], ["I", "3a", 0, 0, 0.7703], ["Cl", "3a", 0, 0, 0.5867]], "relaxed_in": "r²SCAN+rVV10", "starting_structure": "a calculated one from the Alexandria database"}, "values": {"sites": {"Np": {"isomer_shift_mm_per_s": 29, "quadrupole_coupling_mm_per_s": null}}}, "ground_state": {"method": "r²SCAN+rVV10", "program": "dft", "energy_above_hull_meV_per_atom": 2, "magnetic_order": "antiferromagnetic"}, "notes_on_the_results": {"notes": ["At Np the calculation gives a quadrupole coupling eQVzz of +41.70 mm/s, from Vzz = +21.3 along c and η = 0.03, with Vzz in 10²¹ V/m².", "No quadrupole coupling is given as a value, since the f shell may be partly filled, and this calculation can't be relied on for which of its orbitals are filled.", "No hyperfine field is given, since at Np it usually comes mostly from the 5f electrons' orbital moment, which needs spin–orbit coupling."]}, "run_times": {"this_property": ["r²SCAN+rVV10 single point with electric field gradients (16 atoms, 128 k-points, spin-polarised, 800 eV cutoff): 6.0 min on 16 vCPUs (Intel Xeon)."]}}